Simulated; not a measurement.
{"material": "amorphous SiO₂/largely crystalline HfO₂ with an oxide layer of 75% Ga and 25% Be", "family": "dipole layers between amorphous silica and largely crystalline hafnia", "design": {"dopant": "Be", "codopant": "Ga", "share": 75}, "added_cations_1e14_per_cm2": {"Be": 1.81, "Ga": 5.44}, "method": "Learned potentials made this structure. NEP89 quenched the two films, and PET-MAD relaxed them, and then, with every mass set to 25 u, melted the middle of the stack at 5000 K, held it at 3200 K for 4.5 ps, cooled it to 1400 K in 9 ps and then to 100 K, and relaxed it. r²SCAN at 500 eV (PAW, Γ point, dipole correction) then relaxed it for up to 12 steps, towards 0.12 eV/Å. Atoms tagged 0 stayed where the potentials put them, and those tagged 2 moved as one body. The undoped stacks' and crystalline oxides' values were calculated beforehand in the DFT code, with the same PAW files. A threshold shift is the vacuum step of a blank, which is the same stack with a layer of HfO₂, less this stack's.", "check_against_measurements": "This method missed its check: for six elements, differences between mean shifts were 0.32 V off, where 0.25 was allowed and predicting no change gives 0.44. That supports a large change's direction, and not its size. The other quantities are unchecked. No measured shift was compared for Be. No measured shift was compared for Ga.", "limits": "There is no silicon channel, gate metal or fixed charge, and the layer was put at the interface by hand. The potentials have no explicit long-range electrostatics. PET-MAD's energies favour large dipoles more than r²SCAN's do, so it probably exaggerates differences between layers. The slab's free faces can set its gap. The melt's height is fixed by an assumed volume for each oxide, which the added thickness mostly repeats.", "note": "This is one small glass. Its step scatters from glass to glass by 0.6 to 1.2 V, depending on the layer, so only the mean of many is a prediction. A state's shares are as the DFT code divides it among the atoms, and another division would give other shares.", "zero_of_the_shifts": "The blank only adds HfO₂ to HfO₂, which should shift nothing, yet its vacuum step lies 0.26 ± 0.05 V from that of the stack with no layer, for an unknown cause. So the zero of these shifts is unsure by about that much, and those from the blank were mostly more negative than the measured ones.", "threshold_shift_of_all_cells_V": {"mean": 0.163, "standard_error": 0.08, "cells": 128, "mean_from_the_stack_with_no_layer": 0.428}, "r2SCAN": {"vacuum_step_hafnia_less_silica_eV": -1.808, "slab_gap_eV": 4.182, "highest_filled_state_shares": {"O": 0.96, "Si": 0.02, "Hf": 0.01, "Ga": 0.01, "Be": 0.0}, "lowest_empty_state_shares": {"O": 0.49, "Si": 0.02, "Hf": 0.26, "Ga": 0.23, "Be": 0.0}, "threshold_shift_V": 0.39, "largest_force_left_eV_per_angstrom": 0.155, "dopants": {"Be": {"effective_coordination_number": 3.38, "oxygen_bond_angstrom": 1.575, "share_of_its_oxygens_on_Si": 0.0, "share_of_its_oxygens_on_Hf": 1.0}, "Ga": {"effective_coordination_number": 4.47, "oxygen_bond_angstrom": 1.899, "share_of_its_oxygens_on_Si": 0.43, "share_of_its_oxygens_on_Hf": 0.65}}, "Si_O_Si_bridges": 40, "oxygens_on_one_Si": 16, "O_O_bonds": 0}, "structure_from_the_learned_potentials": {"cell_angstrom": [10.5, 10.5, 29.0], "elements": "O O O O O O Si O O O O O Si Si O O Si O O Si O O Si Si O O O Si O Si Si O O O O O Si O O O Si O O Si Si Si O Si Si Si Si Si O O Si Si O O O O O Si O O Si O O O O O O O Hf O Hf Hf O Hf Hf Hf O Hf O O O O O O O Hf Hf O Hf Hf O O O O Hf O O O Hf O O O O Hf O O O O O Hf O O O Hf Hf Hf O Hf O O O Hf Hf O O O O O O O O O O Hf Hf O O O Hf O O Ga O O Be O O O O O Ga O Ga Ga O Be O Ga Ga", "tags": "1101110100001111010000111111010101100110101000101111100111111001100000012111212122221221212121112122112121121112211121111222212211221222212111221111111111111111111", "positions_angstrom": [[9.152, 3.506, 11.775], [9.759, 10.477, 12.465], [5.738, 10.232, 6.584], [2.469, 10.089, 16.743], [1.155, 3.206, 12.763], [4.681, 2.533, 10.029], [6.43, 6.566, 7.813], [0.301, 5.507, 11.681], [1.25, 0.537, 7.698], [0.655, 1.933, 5.577], [3.642, 8.702, 7.023], [6.142, 5.999, 9.334], [3.275, 5.532, 15.381], [4.983, 6.504, 10.307], [10.065, 1.29, 9.371], [3.014, 8.626, 14.847], [0.728, 7.141, 8.214], [2.209, 1.914, 9.745], [9.621, 7.134, 5.667], [8.644, 1.46, 8.552], [10.139, 5.967, 7.971], [3.02, 0.403, 5.904], [4.89, 3.618, 11.268], [8.114, 10.47, 12.364], [3.719, 8.383, 12.326], [7.604, 1.4, 11.896], [8.765, 7.026, 10.85], [10.404, 4.199, 12.574], [0.461, 9.756, 5.472], [3.962, 7.778, 13.801], [0.999, 1.764, 8.734], [4.335, 5.149, 10.938], [2.16, 6.698, 7.561], [0.77, 7.322, 9.835], [6.511, 3.733, 11.446], [4.944, 6.432, 7.098], [1.363, 0.512, 6.081], [7.865, 2.508, 9.54], [7.647, 9.32, 11.32], [7.773, 0.113, 8.326], [3.707, 1.279, 9.755], [8.379, 9.39, 6.155], [6.149, 2.472, 14.938], [7.14, 9.61, 7.212], [4.124, 10.233, 6.962], [3.674, 7.267, 7.733], [4.619, 0.087, 13.314], [10.28, 2.947, 6.562], [10.379, 6.959, 11.148], [7.496, 7.723, 11.627], [0.398, 9.495, 13.003], [7.819, 2.821, 11.148], [3.247, 1.938, 17.919], [0.056, 8.493, 7.618], [9.87, 8.713, 6.165], [3.532, 10.011, 12.311], [0.374, 9.511, 14.7], [0.3, 8.052, 12.32], [3.375, 3.974, 15.11], [7.725, 7.425, 13.195], [7.738, 4.586, 15.725], [9.252, 5.818, 6.615], [8.962, 2.128, 7.1], [4.131, 2.996, 12.529], [7.032, 3.159, 16.089], [9.746, 4.379, 5.971], [3.961, 7.389, 9.328], [6.796, 8.162, 7.876], [7.65, 5.815, 7.02], [4.055, 0.388, 8.455], [0.745, 3.134, 7.877], [3.676, 0.119, 10.869], [5.026, 6.779, 21.998], [0.006, 1.907, 17.904], [3.28, 3.332, 19.453], [9.505, 5.39, 15.793], [5.025, 2.895, 23.471], [6.804, 7.986, 19.208], [3.276, 4.191, 23.101], [8.729, 0.704, 17.908], [1.526, 2.896, 23.474], [6.777, 9.442, 23.099], [10.276, 0.412, 21.713], [6.776, 2.941, 21.517], [6.625, 0.73, 18.141], [5.028, 8.147, 23.469], [5.026, 0.087, 23.523], [3.33, 4.855, 18.096], [3.274, 2.94, 21.516], [1.581, 0.67, 18.236], [3.276, 9.442, 23.099], [4.974, 7.362, 19.868], [6.774, 4.191, 23.101], [10.224, 3.313, 19.32], [4.973, 1.758, 19.854], [1.419, 4.36, 19.531], [3.276, 0.413, 21.709], [5.144, 0.085, 16.198], [8.524, 6.777, 21.999], [10.279, 8.192, 21.513], [4.194, 9.712, 18.572], [8.587, 6.915, 19.821], [10.276, 9.439, 23.1], [1.587, 1.857, 19.922], [3.277, 5.664, 21.712], [10.291, 4.724, 17.565], [8.201, 2.237, 16.72], [1.526, 6.777, 21.997], [8.571, 1.744, 19.758], [5.345, 8.09, 14.637], [8.338, 4.211, 19.401], [8.526, 8.146, 23.47], [8.526, 0.088, 23.528], [7.311, 8.43, 14.813], [2.925, 7.531, 17.763], [10.394, 9.96, 17.635], [10.277, 2.939, 21.519], [6.695, 2.876, 19.363], [10.245, 8.459, 19.347], [1.53, 5.864, 18.019], [6.81, 6.159, 18.282], [5.027, 1.528, 21.998], [3.277, 8.19, 21.514], [1.526, 5.337, 23.524], [5.026, 5.337, 23.526], [4.164, 8.616, 16.61], [1.526, 1.527, 22.001], [8.527, 2.897, 23.474], [4.536, 6.189, 16.282], [5.209, 4.271, 19.612], [8.522, 5.337, 23.527], [6.774, 5.663, 21.711], [1.45, 7.037, 19.846], [6.78, 8.192, 21.514], [1.526, 8.146, 23.468], [6.778, 0.415, 21.711], [1.527, 0.087, 23.526], [3.135, 8.363, 19.537], [10.275, 4.191, 23.103], [7.532, 10.086, 13.816], [8.412, 9.373, 19.159], [0.037, 7.438, 17.627], [8.528, 1.529, 22.002], [10.274, 5.664, 21.713], [1.916, 10.181, 12.85], [4.758, 0.885, 18.097], [8.956, 7.353, 15.546], [1.475, 9.631, 19.58], [8.012, 5.642, 19.093], [3.509, 6.253, 13.897], [1.778, 5.882, 15.968], [10.009, 4.727, 14.065], [5.935, 7.33, 11.347], [6.055, 3.509, 17.404], [4.838, 1.262, 14.696], [8.119, 9.824, 16.357], [2.708, 3.086, 13.671], [5.183, 5.225, 17.845], [6.165, 8.558, 17.296], [6.58, 10.098, 16.927], [2.918, 1.483, 14.716], [2.138, 10.33, 14.961], [9.974, 8.736, 16.283]]}, "structure_after_r2SCAN": {"cell_angstrom": [10.5, 10.5, 29.0], "elements": "O O O O O O Si O O O O O Si Si O O Si O O Si O O Si Si O O O Si O Si Si O O O O O Si O O O Si O O Si Si Si O Si Si Si Si Si O O Si Si O O O O O Si O O Si O O O O O O O Hf O Hf Hf O Hf Hf Hf O Hf O O O O O O O Hf Hf O Hf Hf O O O O Hf O O O Hf O O O O Hf O O O O O Hf O O O Hf Hf Hf O Hf O O O Hf Hf O O O O O O O O O O Hf Hf O O O Hf O O Ga O O Be O O O O O Ga O Ga Ga O Be O Ga Ga", "tags": "1101110100001111010000111111010101100110101000101111100111111001100000012111212122221221212121112122112121121112211121111222212211221222212111221111111111111111111", "positions_angstrom": [[8.987, 3.582, 11.737], [9.727, 10.546, 12.215], [5.738, 10.232, 6.584], [1.491, 9.85, 16.674], [0.895, 3.247, 12.838], [4.598, 2.542, 10.086], [6.43, 6.566, 7.813], [0.178, 5.55, 11.732], [1.25, 0.537, 7.698], [0.655, 1.933, 5.577], [3.642, 8.702, 7.023], [6.142, 5.999, 9.334], [2.673, 5.73, 15.441], [4.969, 6.496, 10.298], [10.058, 1.302, 9.366], [2.888, 8.806, 14.896], [0.728, 7.141, 8.214], [2.181, 1.846, 9.781], [9.621, 7.134, 5.667], [8.644, 1.46, 8.552], [10.139, 5.967, 7.971], [3.02, 0.403, 5.904], [4.759, 3.647, 11.308], [8.081, 10.523, 12.279], [3.698, 8.456, 12.43], [7.496, 1.427, 11.831], [8.697, 7.084, 10.838], [10.178, 4.266, 12.6], [0.461, 9.756, 5.472], [3.853, 7.856, 13.918], [0.999, 1.764, 8.734], [4.258, 5.173, 10.914], [2.16, 6.698, 7.561], [0.742, 7.302, 9.832], [6.381, 3.739, 11.462], [4.944, 6.432, 7.098], [1.363, 0.512, 6.081], [7.824, 2.524, 9.502], [7.513, 9.352, 11.315], [7.773, 0.113, 8.326], [3.693, 1.248, 9.775], [8.379, 9.39, 6.155], [5.743, 2.61, 15.093], [7.14, 9.61, 7.212], [4.124, 10.233, 6.962], [3.674, 7.267, 7.733], [4.493, 0.208, 13.433], [10.28, 2.947, 6.562], [10.307, 6.985, 11.123], [7.43, 7.756, 11.647], [0.313, 9.564, 12.853], [7.692, 2.854, 11.1], [2.482, 1.997, 17.973], [0.056, 8.493, 7.618], [9.87, 8.713, 6.165], [3.494, 10.073, 12.366], [0.164, 9.582, 14.52], [0.253, 8.097, 12.249], [2.808, 4.17, 15.197], [7.664, 7.519, 13.218], [7.392, 4.731, 15.82], [9.252, 5.818, 6.615], [8.962, 2.128, 7.1], [3.937, 3.132, 12.592], [6.558, 3.386, 16.244], [9.746, 4.379, 5.971], [3.961, 7.389, 9.328], [6.796, 8.162, 7.876], [7.65, 5.815, 7.02], [4.055, 0.388, 8.455], [0.745, 3.134, 7.877], [3.743, 0.11, 10.907], [4.308, 6.849, 22.129], [-0.666, 1.869, 18.052], [2.583, 3.349, 19.563], [9.189, 5.552, 15.766], [4.308, 2.965, 23.602], [6.1, 8.062, 19.425], [2.558, 4.261, 23.232], [8.01, 0.689, 17.961], [0.808, 2.966, 23.605], [6.059, 9.512, 23.23], [9.558, 0.482, 21.844], [6.058, 3.012, 21.648], [5.885, 0.906, 18.309], [4.311, 8.218, 23.6], [4.308, 0.158, 23.654], [2.668, 4.864, 18.15], [2.556, 3.011, 21.648], [0.897, 0.652, 18.36], [2.558, 9.512, 23.23], [4.229, 7.49, 20.017], [6.056, 4.262, 23.232], [9.507, 3.322, 19.394], [4.224, 1.836, 19.976], [0.729, 4.369, 19.66], [2.558, 0.484, 21.841], [4.373, 0.192, 16.393], [7.806, 6.848, 22.13], [9.562, 8.262, 21.644], [3.116, 9.942, 18.654], [7.928, 6.964, 19.939], [9.558, 9.509, 23.231], [0.916, 1.856, 20.039], [2.559, 5.734, 21.843], [9.74, 4.76, 17.587], [7.577, 2.438, 17.066], [0.808, 6.848, 22.128], [7.877, 1.807, 19.893], [5.279, 8.034, 14.669], [7.66, 4.29, 19.469], [7.809, 8.217, 23.601], [7.808, 0.158, 23.659], [7.207, 8.622, 14.801], [2.248, 7.552, 17.964], [9.656, 9.946, 17.656], [9.559, 3.009, 21.65], [6.048, 2.919, 19.417], [9.495, 8.473, 19.443], [0.901, 5.871, 18.194], [6.1, 6.286, 18.44], [4.309, 1.598, 22.13], [2.559, 8.261, 21.646], [0.808, 5.407, 23.656], [4.308, 5.408, 23.657], [3.49, 8.615, 16.839], [0.808, 1.598, 22.132], [7.81, 2.967, 23.605], [3.856, 6.428, 16.442], [4.511, 4.305, 19.697], [7.804, 5.407, 23.658], [6.057, 5.734, 21.843], [0.762, 7.059, 20.01], [6.062, 8.262, 21.645], [0.808, 8.216, 23.599], [6.061, 0.486, 21.842], [0.809, 0.157, 23.658], [2.36, 8.444, 19.704], [9.557, 4.262, 23.234], [7.665, 10.213, 13.809], [7.695, 9.444, 19.286], [-0.422, 7.475, 17.78], [7.81, 1.599, 22.133], [9.556, 5.734, 21.844], [1.844, 10.246, 12.782], [4.023, 0.99, 18.232], [8.856, 7.618, 15.596], [0.66, 9.659, 19.719], [7.328, 5.721, 19.175], [3.089, 6.445, 14.007], [1.147, 6.086, 16.009], [9.669, 4.797, 14.064], [5.886, 7.313, 11.36], [5.477, 3.752, 17.466], [4.497, 1.345, 14.852], [7.164, 10.03, 16.452], [2.47, 3.207, 13.687], [4.508, 5.324, 17.985], [5.306, 8.778, 17.727], [5.766, 10.196, 17.09], [2.605, 1.588, 14.749], [1.851, 10.436, 14.906], [10.257, 8.742, 16.32]]}, "run_times": ["melt and quench of 2 cells with the learned potential PET-MAD, 64 runs (163 atoms): 2,956 to 6,486 s each on 4 vCPUs (AMD EPYC).", "r²SCAN relaxation, 128 runs (163 atoms): 114 to 1,093 s each on 16 vCPUs (AMD EPYC, Intel Xeon).", "HSE06 single point, 4 runs (163 atoms): 380 to 1,127 s each on 16 vCPUs (AMD EPYC, Intel Xeon)."]}